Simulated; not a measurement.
{"formula": "Ca2FeGaO5", "space_group": "Pnma", "property": "relaxed structure and formation energy", "method": {"name": "r²SCAN+U (U = 2.5 eV on Fe)", "program": "dft", "known_error": "On oxides and halides with a U in our tests, it missed measured formation enthalpies by 0.03 eV per atom and volumes by 1% on average. Its competing phases and elements may have used one too. Put on one zero, their energies agreed within 0.13 meV per atom in nine of ten, but about one magnetic run in fifty ended in another state."}, "notes": ["A learned potential took the relaxation's first steps, and DFT finished it. No distortion of lower symmetry was looked for, except any that an order of spins or orbitals brings, so the crystal may be unstable against one.", "The hull is built from a list of measured and predicted phases of these elements, in the same method. Most of those were relaxed by a learned potential and then loosely by DFT, which in a few left the potential's cell as it was.", "The energies of the metals with a U, and of O₂, F₂ and Cl₂, each have a shift that is fitted to measured formation enthalpies.", "A label such as O1 counts that element's sites, in the structure's order.", "The formation energy is relative to fcc Ca, Fe's fitted energy, α-Ga and O₂'s fitted energy.", "In our tests on oxides, the gap in r²SCAN with a U missed measured ones by 0.5 eV on average, and was about as often too wide as too narrow.", "r²SCAN+U can choose the wrong magnetic order, or give one to a crystal that really has none."], "structure": {"cell": {"a": 5.41, "b": 14.592, "c": 5.62}, "sites": [["Ca", "8d", 0.0225, 0.1087, 0.4745], ["Fe", "4a", 0, 0, 0], ["Ga", "4c", 0.0472, 0.25, 0.932], ["O", "4c", 0.3923, 0.25, 0.8697], ["O", "8d", 0.0331, 0.6427, 0.9227], ["O", "8d", 0.2338, 0.5166, 0.2667]], "relaxed_in": "r²SCAN+U (U = 2.5 eV on Fe)", "before_relaxation": {"source": "a calculated one from the Materials Project", "space_group": "Pnma", "cell": {"a": 5.482, "b": 14.736, "c": 5.687}, "sites": [["Ca", "8d", 0.0208, 0.1084, 0.4715], ["Fe", "4a", 0, 0, 0], ["Ga", "4c", 0.0482, 0.25, 0.9292], ["O", "4c", 0.3946, 0.25, 0.8729], ["O", "8d", 0.0327, 0.6428, 0.9254], ["O", "8d", 0.2373, 0.5152, 0.264]]}}, "values": {"formation_energy_eV_per_atom": -2.596, "energy_above_hull_meV_per_atom": 0, "band_gap_eV": 2.28, "gap_is_direct": false, "least_direct_gap_eV": 2.33, "density_g_per_cm3": 4.28, "volume_Å3_per_atom": 12.32, "magnetic_order": "antiferromagnetic", "kind_of_order_is_decided_in_this_method": true, "net_moment_μB_per_formula_unit": 0.0, "dimensions_of_bonding": 3, "is_polar": false, "nearest_neighbours_Å": {"Ga–O": 1.82, "Fe–O": 1.96, "Ca–O": 2.31}, "neighbours": {"Ca": "7 O at 2.31 to 2.76 Å [1 more O at 3.06 Å]", "Fe": "6 O (2 at 1.96, 2 at 1.98 and 2 at 2.13 Å) [FeO₆ octahedron, angles 86 to 94°]", "Ga": "4 O (2 at 1.82, 1 at 1.89 and 1 at 1.90 Å) [GaO₄ tetrahedron, angles 106 to 119°]", "O1": "2 Ga at 1.89 and 1.90 Å (127° apart) and 2 Ca at 2.35 Å", "O2": "1 Ga at 1.82 Å, 1 Fe at 2.13 Å and 2 Ca at 2.31 and 2.47 Å", "O3": "2 Fe at 1.96 and 1.98 Å (164° apart) and 4 Ca at 2.42 to 2.76 Å"}, "shortest_distances_of_other_pairs_Å": {"Ca–Fe": 3.03, "Ca–Ca": 3.19, "Ca–Ga": 3.3, "Ga–Ga": 3.39, "Fe–Ga": 3.68, "Fe–Fe": 3.9}, "lowest_mixture_of_other_formulas": [{"formula": "Ca2Fe2O5", "space_group": "Pnma", "share_of_atoms": 0.5, "formation_energy_eV_per_atom": -2.452, "structure_is_from": "the Materials Project"}, {"formula": "Ca3Ga4O9", "space_group": "Cmm2", "share_of_atoms": 0.444, "formation_energy_eV_per_atom": -2.653, "structure_is_from": "the Materials Project"}, {"formula": "CaO", "space_group": "Fm-3m", "share_of_atoms": 0.056, "formation_energy_eV_per_atom": -3.293, "structure_is_from": "the Materials Project"}], "energy_above_that_mixture_meV_per_atom": -8}, "measured": ["Measured: volume 12.31 Å³/atom (diffraction)."], "notes_on_the_results": {"notes": ["Through its 7 O, Ca shares faces with 1 Ca and 2 Fe, edges with 2 Ca and 2 Fe, and corners with 7 Ca and 4 Ga. Through its 6 O, Fe shares faces with 4 Ca, edges with 4 Ca, and corners with 4 Fe (Fe–O–Fe 164°) and 2 Ga. Through its 4 O, Ga shares corners with 8 Ca, 2 Fe and 2 Ga (Ga–O–Ga 127°).", "Another structure of this formula, one from our own calculations in space group Ima2, is level with the crystal, and has nearly the same volume.", "The relaxed crystal is itself among the listed phases, one from the Materials Project, and the Materials Project or the COD lists a sample in its space group.", "Occupations of the d shells' natural orbitals, out of 1 for each spin, with U = 2.5 eV on Fe: Fe, majority 1.00 × 3, 0.99, 0.98 and minority 0.31, 0.23, 0.11, 0.10 × 2.", "The band gap is indirect, from the zone-boundary point k = (0, 0.5, 0.5) to the zone-boundary point k = (0.5, 0.5, 0). The least direct gap lies at the zone-boundary point k = (0, 0.5, 0.5). Here k is in the reciprocal axes of the conventional cell."]}, "run_times": {"relaxation_and_ground_state": ["The learned potential PET-OMat, first guess at the structure, which DFT may not use (36 atoms): 7 s on 4 vCPUs (Intel Xeon).", "r²SCAN+U single point, 3 runs (36 atoms): from 23 s (50 k-points, light settings) to 37 s (24 k-points, spin-polarised) on 4 vCPUs (AMD EPYC), summing to 91 s.", "r²SCAN+U single point, 24 runs (spin-polarised): from 12 s (36 atoms, 48 k-points, light settings) to 56 s (72 atoms, 25 k-points, light settings) on 16 vCPUs (AMD EPYC), summing to 12 min.", "r²SCAN+U relaxation, 2 runs (36 atoms, spin-polarised, 5 steps): 23 s (24 k-points) and 31 s (50 k-points) on 16 vCPUs (AMD EPYC).", "r²SCAN+U single point with band energies, 3 runs (36 atoms, 100 k-points, spin-polarised): from 35 s (bands at 10 k-points) to 40 s (bands at 20 k-points) on 16 vCPUs (AMD EPYC), summing to 1.9 min.", "Together these used 4.1 vCPU-hours."]}}